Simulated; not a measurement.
{"material": "amorphous Si₇₉Al₁₆B₅ oxide", "family": "silicate glasses and oxynitrides", "design": {"base": "Si", "second": "Al", "second_percent": 16, "third": "B", "third_percent": 5, "fourth": null, "fourth_percent": 0, "nitrogen": 0}, "nominal_atomic_percent": {"Al": 5.53, "B": 1.73, "O": 65.46, "Si": 27.29}, "method": "One cell of this glass, which learned potentials quenched from the melt and DFT then relaxed. One cell's values scatter about the glass's. Springs kept the hot anions from pairing. So fast a quench leaves more disorder than a real glass has, and the composition may really crystallise or unmix. VASP then calculated the cells in r²SCAN+rVV10 at one k-point, without spin. A cell counts as relaxed if no force is over 0.15 eV/Å. A learned potential proposes how the ions follow a strain or a field, and directions in which it slides are pinned. That can leave one cell's modulus a fifth too high. The moduli are Voigt's averages, an upper bound. Neighbours are counted within 1.32 times the cation's usual distance to its three nearest anions, and their means are over the cations. The mean bond length averages each kind of bond's median. The formation energy is from the elements' crystals and molecules, whose runs had their own cutoff and k-meshes, with no correction. The electrons' responses are plain r²SCAN's. The spectrum is of independent electrons on a finer mesh, with the empty bands raised by HSE06's shift. Tauc's line is fitted where α is 30,000 to 200,000 per cm, and no gap is given where it ends well below the cells' lowest transitions. The index is at 633 nm, from ε∞ in a finite field, with that spectrum's dispersion.", "check_against_measurements": {"summary": "Against measurements on dense films and bulk glasses of oxides and oxynitrides, this method's mean error, and its root-mean-square error in a change, were: density 1% low and 5% (45 cases); Young's modulus 18% low and 21% (29 cases); index 1% high and 3% (34 cases); dielectric constant κ 3% low and 37% (76 cases); Tauc gap 13% low and 23% (31 cases, and 1 with no value). Over amorphous materials of all sorts, they were 1% high and 2% for 50 bond lengths, and 1% high and 13% for 53 coordination numbers. No formation energy or thermal conductivity was compared.", "properties": {"density": {"bar": "met", "least_change_taken_as_resolved": "12%"}, "Young's modulus": {"bar": "missed, with an error in a change of 21% (23% among films), against a bar of 11% and 64% for predicting no change", "least_change_taken_as_resolved": "26%"}, "refractive index": {"bar": "missed, with an error in a change of 4.1% among films, against a bar of 3.5% and 19% for predicting no change", "least_change_taken_as_resolved": "7%"}, "dielectric constant κ": {"bar": "missed, with an error in a change of 37% (45% among films), against a bar of 15% and 90% for predicting no change", "least_change_taken_as_resolved": "57%"}, "Tauc gap": {"bar": "missed, with an error in a change of 23%, against a bar of 9% and 39% for predicting no change", "least_change_taken_as_resolved": "26%"}, "mean bond length": {"bar": "missed, with an error in a change of 2.7% among films, against a bar of 2% and 22% for predicting no change", "least_change_taken_as_resolved": "4%"}, "mean coordination number": {"bar": "missed, with an error in a change of 13% (15% among films), against a bar of 10% and 69% for predicting no change", "least_change_taken_as_resolved": "17%"}}}, "atoms_in_the_cell": {"Al": 6, "B": 2, "O": 66, "Si": 27}, "density_g_per_cm3": 2.226, "youngs_modulus_gpa": 62.278, "mean_coordination": 4.0, "mean_bond_length_angstrom": 1.633, "formation_energy_ev_per_atom": -2.968, "static_dielectric_constant": 4.137, "refractive_index": 1.474, "tauc_gap_ev": 7.259, "bulk_modulus_gpa": 39.463, "shear_modulus_gpa": 25.173, "electronic_dielectric_constant": 2.149, "hse06_gap_between_levels_at_gamma_ev": 6.364, "failures": [], "structure_from_the_learned_potential": {"cubic_cell_side_angstrom": 11.444, "positions_angstrom": {"Al": [[9.416, 9.064, 7.19], [9.431, 3.576, 2.728], [7.087, 7.652, 6.664], [2.883, 4.267, 4.758], [8.549, 9.31, 4.166], [1.795, 9.518, 6.126]], "B": [[10.607, 5.38, 4.243], [8.708, 7.471, 9.41]], "O": [[7.19, 10.554, 0.327], [5.631, 6.105, 7.482], [0.548, 1.1, 6.657], [6.738, 3.967, 6.517], [1.019, 7.597, 10.133], [2.258, 5.727, 4.029], [6.068, 0.776, 2.486], [6.099, 5.978, 3.172], [0.07, 9.788, 10.928], [3.477, 0.622, 2.509], [1.522, 7.775, 5.515], [6.389, 5.393, 0.596], [8.29, 2.095, 3.23], [4.864, 1.626, 9.426], [7.354, 8.319, 3.371], [1.648, 2.4, 1.745], [7.278, 0.866, 9.701], [10.53, 1.047, 4.379], [10.032, 8.797, 3.366], [2.908, 1.933, 7.592], [2.805, 2.936, 10.0], [5.723, 8.329, 8.081], [7.869, 6.767, 10.221], [1.764, 5.213, 9.812], [7.496, 6.488, 5.414], [8.139, 9.031, 5.978], [10.808, 7.709, 0.941], [4.583, 3.9, 8.183], [6.137, 2.181, 4.698], [8.48, 1.877, 5.774], [3.24, 7.106, 8.586], [5.6, 7.988, 5.227], [10.426, 2.769, 1.627], [3.473, 8.152, 3.775], [5.54, 10.909, 8.16], [10.779, 8.197, 6.683], [8.411, 7.708, 8.064], [1.293, 10.115, 7.673], [4.881, 10.084, 1.484], [8.32, 4.771, 2.215], [4.287, 4.714, 5.681], [5.267, 6.619, 10.1], [10.08, 10.656, 7.531], [0.913, 6.407, 7.697], [1.642, 1.313, 4.172], [10.205, 4.108, 4.171], [3.52, 9.498, 6.041], [6.4, 8.014, 0.605], [1.682, 3.514, 5.845], [0.19, 0.777, 0.416], [5.173, 9.542, 10.384], [10.559, 6.192, 3.124], [0.773, 10.459, 5.067], [0.753, 3.22, 8.347], [11.084, 5.846, 5.452], [8.35, 11.049, 4.182], [4.95, 10.363, 4.04], [0.402, 3.276, 10.996], [9.899, 7.971, 9.861], [1.063, 7.885, 2.899], [3.387, 3.11, 3.569], [7.585, 9.797, 9.353], [0.175, 0.45, 9.269], [9.462, 11.312, 10.68], [6.404, 1.608, 7.27], [6.124, 3.428, 2.321]], "Si": [[6.751, 4.922, 2.107], [2.116, 7.292, 3.958], [6.575, 2.138, 3.145], [3.79, 2.617, 8.78], [0.125, 11.186, 7.819], [4.817, 11.197, 2.661], [6.988, 2.442, 6.05], [0.269, 6.986, 6.342], [11.164, 8.218, 10.892], [0.295, 2.332, 0.878], [5.985, 9.649, 9.003], [4.387, 9.042, 4.788], [1.371, 3.656, 9.799], [6.683, 7.113, 4.169], [7.943, 11.024, 10.419], [8.93, 1.045, 4.439], [1.486, 2.546, 7.065], [1.727, 6.622, 9.066], [6.059, 0.924, 8.642], [5.284, 4.6, 6.88], [6.521, 6.689, 11.128], [2.57, 1.896, 2.97], [11.077, 11.307, 10.691], [5.916, 9.538, 0.413], [10.909, 7.695, 2.6], [4.836, 6.977, 8.614], [0.502, 0.564, 4.95]]}}, "structure_relaxed_by_dft": {"cubic_cell_side_angstrom": 11.423, "positions_angstrom": {"Al": [[9.366, 9.065, 7.183], [9.414, 3.551, 2.738], [7.071, 7.595, 6.662], [2.855, 4.264, 4.754], [8.495, 9.295, 4.181], [1.825, 9.496, 6.118]], "B": [[10.537, 5.384, 4.268], [8.702, 7.447, 9.397]], "O": [[7.203, 10.522, 0.333], [5.631, 6.098, 7.467], [0.552, 1.091, 6.63], [6.709, 3.993, 6.453], [1.034, 7.572, 10.173], [2.229, 5.707, 3.999], [6.068, 0.744, 2.477], [6.1, 5.928, 3.163], [0.071, 9.78, 10.91], [3.477, 0.603, 2.549], [1.521, 7.757, 5.514], [6.361, 5.364, 0.577], [8.277, 2.081, 3.225], [4.818, 1.552, 9.395], [7.332, 8.288, 3.358], [1.735, 2.429, 1.691], [7.265, 0.863, 9.688], [10.492, 0.997, 4.391], [9.989, 8.815, 3.384], [2.899, 1.945, 7.546], [2.784, 2.903, 9.977], [5.74, 8.311, 8.056], [7.857, 6.751, 10.21], [1.792, 5.199, 9.752], [7.523, 6.46, 5.395], [8.08, 9.018, 5.984], [10.756, 7.72, 0.96], [4.598, 3.877, 8.196], [6.125, 2.15, 4.686], [8.464, 1.881, 5.775], [3.229, 7.125, 8.556], [5.589, 7.916, 5.215], [10.486, 2.762, 1.7], [3.455, 8.13, 3.77], [5.614, 10.879, 8.075], [10.719, 8.224, 6.608], [8.405, 7.675, 8.049], [1.283, 10.084, 7.653], [4.862, 10.061, 1.463], [8.305, 4.717, 2.167], [4.216, 4.74, 5.719], [5.248, 6.615, 10.072], [10.05, 10.652, 7.515], [0.87, 6.467, 7.713], [1.584, 1.362, 4.109], [10.121, 4.112, 4.202], [3.548, 9.45, 6.055], [6.379, 7.993, 0.6], [1.637, 3.517, 5.813], [0.23, 0.794, 0.418], [5.198, 9.551, 10.336], [10.476, 6.21, 3.156], [0.852, 10.445, 5.029], [0.732, 3.208, 8.328], [11.056, 5.839, 5.466], [8.284, 11.03, 4.191], [4.97, 10.303, 4.03], [0.39, 3.3, 10.981], [9.896, 7.954, 9.845], [1.03, 7.874, 2.91], [3.412, 3.102, 3.591], [7.623, 9.775, 9.335], [0.196, 0.458, 9.245], [9.467, 11.336, 10.672], [6.382, 1.676, 7.283], [6.103, 3.391, 2.299]], "Si": [[6.735, 4.883, 2.079], [2.093, 7.274, 3.953], [6.562, 2.112, 3.132], [3.78, 2.589, 8.763], [0.125, 11.169, 7.798], [4.815, 11.15, 2.661], [6.972, 2.456, 6.035], [0.242, 7.005, 6.335], [11.142, 8.21, 10.89], [0.344, 2.348, 0.882], [6.023, 9.636, 8.96], [4.395, 8.99, 4.787], [1.365, 3.651, 9.774], [6.685, 7.066, 4.157], [7.955, 11.012, 10.408], [8.896, 1.032, 4.445], [1.466, 2.55, 7.038], [1.725, 6.634, 9.061], [6.055, 0.92, 8.617], [5.257, 4.592, 6.877], [6.503, 6.669, 11.101], [2.59, 1.907, 2.957], [11.083, 11.307, 10.675], [5.913, 9.522, 0.4], [10.852, 7.703, 2.617], [4.826, 6.982, 8.586], [0.511, 0.559, 4.922]]}}, "run_times": ["melt and quench on the learned potential PET-MAD-S 1.6 (with VASP's single points, to correct its pressure), 6 runs (99 to 101 atoms): 4,216 to 5,061 s each on 4 vCPUs (AMD EPYC, Intel Xeon).", "r²SCAN+rVV10 relaxation in VASP, 6 runs (99 to 101 atoms): 217 to 698 s each on 16 vCPUs (AMD EPYC, Intel Xeon).", "r²SCAN response to a field in VASP, 4 runs (99 to 101 atoms): 710 to 1,793 s each on 16 vCPUs (AMD EPYC, Intel Xeon).", "r²SCAN response to a field in VASP (again, by damped steps, as the Born charges had missed their sum rule), 3 runs (99 to 101 atoms): 1,418 to 2,571 s each on 16 vCPUs (AMD EPYC, Intel Xeon).", "r²SCAN+rVV10 force constants in VASP, 4 runs (99 to 101 atoms): 235 to 645 s each on 16 vCPUs (AMD EPYC, Intel Xeon).", "r²SCAN+rVV10 elastic constants in VASP, 6 runs (99 to 101 atoms): 856 to 1,296 s each on 16 vCPUs (AMD EPYC, Intel Xeon).", "HSE06 levels in VASP, 4 runs (99 to 101 atoms): 149 to 161 s each on 16 vCPUs (AMD EPYC).", "r²SCAN optical spectrum in VASP, 4 runs (99 to 101 atoms): 301 to 607 s each on 16 vCPUs (AMD EPYC, Intel Xeon)."]}